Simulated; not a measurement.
{"formula": "Sr2ZnP2", "space_group": "Ibam", "property": "refractive index and optical absorption", "method": {"name": "r²SCAN+rVV10 by independent particles, moved to HSE06's gap, without excitons, local fields, phonons or spin–orbit coupling", "program": "dft", "known_error": "In our tests on 54 crystals with direct gaps over 1.2 eV, it missed the refractive index measured below the gap by 3% on average, while Abbe numbers were about a quarter too high, and absorption near the edge was often only half the measured."}, "notes": ["The onsets share the error of HSE06's gap. In our tests on 150 semiconductors to which it gave 1 to 4 eV, HSE06 missed the measured gap by 0.3 eV on average, and was up to about 1 eV too narrow in ionic ones.", "Coordinates of k are in the reciprocal axes of the conventional cell."], "caution": "Some of these results are doubtful; see the notes after them.", "structure": {"cell": {"a": 6.443, "b": 12.456, "c": 6.173}, "sites": [["Sr", "8j", 0.1912, 0.3594, 0], ["Zn", "4a", 0, 0, 0.25], ["P", "8j", 0.2089, 0.1109, 0]], "relaxed_in": "r²SCAN+rVV10", "starting_structure": "a calculated one from the Open Quantum Materials Database"}, "values": {"refractive_index_at_long_wavelengths": 2.82, "electronic_permittivity": 7.97, "refractive_index_at_589_nm": 3.27, "refractive_index_at_589_nm_by_polarisation": {"along a": 3.15, "along b": 3.26, "along c": 3.38}, "birefringence_at_long_wavelengths": 0.139, "birefringence_at_589_nm": 0.229, "abbe_number": null, "onset_of_direct_absorption_at_1_per_μm_eV": 1.82, "onset_above_band_gap_eV": 0.42, "onset_of_direct_absorption_at_10_per_μm_eV": 2.62, "direct_absorption_at_589_nm_per_μm": 3.2, "efficiency_of_an_ideal_solar_cell_0.5_μm_thick_by_direct_absorption_percent": 18.9}, "ground_state": {"method": "r²SCAN+rVV10", "program": "dft", "energy_above_hull_meV_per_atom": 0, "magnetic_order": "none"}, "notes_on_the_results": {"notes": ["Every transition is moved up by 0.43 eV, which makes the least direct gap 1.71 eV, as in HSE06. The band gap in HSE06 is 1.40 eV, and without phonons nothing is absorbed between the two.", "The transition across r²SCAN+rVV10's least direct gap, at the zone-boundary point k = (0, 1, 0), is forbidden or nearly so: its Kane energy 2|p|²/m is under 0.01 eV. The first transition at that point whose mean Kane energy is 1 eV or more lies 0.92 eV higher.", "Some polarisation reaches 1 per μm at 1.78 eV, and at 1.97 eV all of them do, a spread of 0.19 eV. By axis, it is first reached at 1.97 eV along a, 1.83 eV along b and 1.78 eV along c.", "Up to 9 eV, the mean ε₂, smoothed, has a peak of 12 at 4.1 eV.", "Light of 589 nm lies above the direct gap, so the index there is the real part of a complex one, which we haven't tested and which can change fast with the wavelength. The mean index rises by 0.3936 from 656 to 486 nm, for an Abbe number of 5.8, which doesn't count, since the crystal absorbs at or near those wavelengths.", "Sunlight (AM1.5G) offers 33.0 mA/cm² above the band gap of 1.40 eV, of which a film 500 nm thick on a mirror, with no reflection at its front, absorbs 18.9 by direct transitions. With only the radiative loss of a perfect absorber with that gap, a film's efficiency would be 18.9%. With so indirect a gap a real film also absorbs with a phonon's help, as silicon does, and could be far more efficient.", "The remaining notes are on the crystal's structure and ground state.", "At its size, the gap in r²SCAN+rVV10 is typically 20 to 40% too narrow, by our tests, and can be under half the real one."]}, "run_times": {"this_property": ["HSE06 single point with band energies (10 atoms, 75 k-points, bands at 2 k-points): 25 s on 16 vCPUs (AMD EPYC).", "r²SCAN+rVV10 single point with independent-particle optics, 2 runs (10 atoms, 75 k-points): 25 s (1 k-point for the optics, 36 empty bands) and 2.6 min (66 empty bands) on 4 vCPUs (AMD EPYC).", "Together these used 19 vCPU-minutes."]}}